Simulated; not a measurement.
{"formula": "Cs2SnP2Se6", "space_group": "P2_1/c", "property": "relaxed structure and ground state", "method": {"name": "B3LYP", "program": "dft", "in_general": "The crystal is relaxed with density functional theory in a plane-wave PAW code, using B3LYP, a hybrid functional that was fitted to molecules, with a fifth of exact exchange, with spin. DFT starts from a learned potential's guess (PET-MAD or PET-OMat) where that lies near the starting structure, and from the starting structure too where the guess goes far. A few collinear magnetic orders are tried wherever a moment survives, and the relaxation keeps the starting symmetry unless such an order lowers it. All this is at 0 K, for perfectly ordered crystals, without zero-point energy, spin–orbit coupling, a Hubbard U or long-range dispersion forces. Here r²SCAN relaxes each crystal first and searches its magnetic orders. B3LYP then relaxes it again on a coarser k-mesh, and its energy is corrected to the usual mesh by the change that r²SCAN shows between the two. In HSE06, where we tested it, that leaves an error of about 2 meV per atom in an insulator, and up to 20 in a metal. Where both functionals give a crystal no moments and a gap of over 0.15 eV, and r²SCAN shows that the coarser mesh displaces its structure, that is corrected in the same way."}, "values": {"volume_Å3_per_atom": 39.32, "density_g_per_cm3": 3.53, "formation_energy_eV_per_atom": -0.691, "band_gap_eV": 3.16, "least_direct_gap_eV": 3.16, "magnetic_order": "none"}, "structure": {"cell": {"a": 10.68, "b": 13.699, "c": 11.861, "beta": 94.52}, "sites": [["Cs", "4e", 0.1385, 0.1668, 0.1144], ["Cs", "4e", 0.3355, 0.6605, 0.8326], ["Sn", "4e", 0.2774, 0.0244, 0.7287], ["P", "4e", 0.0121, 0.0397, 0.4156], ["P", "4e", 0.4626, 0.5733, 0.4626], ["Se", "4e", -0.0012, 0.5733, 0.7812], ["Se", "4e", 0.1584, 0.6343, 0.1115], ["Se", "4e", 0.1885, 0.118, 0.4292], ["Se", "4e", 0.253, 0.5534, 0.4426], ["Se", "4e", 0.4768, 0.1911, 0.9248], ["Se", "4e", 0.4742, 0.0859, 0.2095]], "relaxed_in": "B3LYP", "starting_structure": "a measured one from the Crystallography Open Database", "before_relaxation": {"space_group": "P2_1/c", "cell": {"a": 10.23, "b": 12.99, "c": 10.95, "beta": 94.53}, "sites": [["Cs", "4e", 0.114, 0.1658, 0.0978], ["Cs", "4e", 0.3426, 0.6563, 0.8407], ["Sn", "4e", 0.2774, 0.0184, 0.7303], ["P", "4e", 0.022, 0.0396, 0.4123], ["P", "4e", 0.4707, 0.5792, 0.4663], ["Se", "4e", 0.0004, 0.5792, 0.7695], ["Se", "4e", 0.1366, 0.6526, 0.1178], ["Se", "4e", 0.2126, 0.1068, 0.4346], ["Se", "4e", 0.2551, 0.5718, 0.4591], ["Se", "4e", 0.4426, 0.1911, 0.9076], ["Se", "4e", 0.4643, 0.094, 0.217]]}}, "measured": ["Measured at 293 K: a = 10.230 Å, b = 12.990 Å, c = 10.950 Å and β = 94.53° (Haynes et al., Journal of the American Chemical Society, 2017; COD 4131436). The relaxed volume is 19.3% larger. In the measured cell, the relaxed fractional coordinates put the farthest atom 0.38 Å from its measured place. One P atom's nearest P in the measured crystal lies at 2.25 Å, and in the relaxed one those two lie 2.31 Å apart. Either the calculation or the measurement may be at fault, since published coordinates are often much less sure than the cell."], "notes_on_the_results": {"notes": ["Relaxed Cs₂SnP₂Se₆: space group P2_1/c, 44 atoms in the primitive cell, 39.32 Å³ per atom, 3.53 g/cm³", "Neighbours: Cs1 has 8 Se at 3.74 to 4.46 Å [2 more Se at 4.74 to 4.83 Å]. Cs2 has 9 Se at 3.79 to 4.31 Å [1 more Se at 4.87 Å]. Sn has 4 Se at 2.78 to 3.09 Å [SnSe₄, all to one side, with angles of 75 to 159°]. P1 and P2 have 3 Se at 2.16 to 2.25 Å and 1 P at 2.31 Å. Se1, Se4 and Se6 have 1 P at 2.21 to 2.25 Å, 1 Sn at 2.78 to 3.09 Å (P–Se–Sn 82 to 89°) and 3 Cs at 3.79 to 4.46 Å. Se2 has 1 P at 2.24 Å, 1 Sn at 2.83 Å (P–Se–Sn 87°) and 2 Cs at 3.95 and 4.19 Å. Se3 and Se5 have 1 P at 2.16 Å and 3 Cs (2 at 3.74 to 3.94 and 1 at 4.31 to 4.42 Å). The shortest Cs–P distance is 4.15 Å.", "Formation energy: −0.691 eV per atom, from bcc Cs (space group Im-3m), grey Sn (space group Fd-3m), black P (space group Cmce; measured enthalpies usually start from red P or else from white P, which lies higher) and trigonal Se (space group P3_121).", "Magnetism: no moments.", "r²SCAN had relaxed the crystal to 34.68 Å³ per atom.", "Band gap (B3LYP): 3.16 eV, direct, at Γ. On this structure r²SCAN's gap is 2.28 eV, from the zone-boundary point k = (0.5, 0, 0) to Γ, and its least direct gap is 2.30 eV. Here k is in the reciprocal axes of the conventional cell."]}, "run_times": {"this_calculation": ["The learned potential PET-MAD, first guess at the structure, which DFT may not use (44 atoms): 12 s on 4 vCPUs (AMD EPYC).", "r²SCAN single point, 3 runs (44 atoms): from 24 s (36 k-points) to 33 s (8 k-points, spin-polarised) on 16 vCPUs (AMD EPYC), summing to 85 s.", "r²SCAN single point (44 atoms, 4 k-points): 31 s on 4 vCPUs (AMD EPYC).", "r²SCAN relaxation (44 atoms, 8 k-points, 9 steps): 70 s on 16 vCPUs (AMD EPYC).", "B3LYP relaxation (44 atoms, 4 k-points, 9 steps): 2.2 min on 32 vCPUs (AMD EPYC).", "r²SCAN single point with band energies, 2 runs (44 atoms, 8 k-points): 75 s (bands at 14 k-points) and 98 s (bands at 51 k-points) on 16 vCPUs (Intel Xeon).", "B3LYP single point with band energies (44 atoms, 4 k-points, bands at 1 k-point): 4.7 min on 32 vCPUs (Intel Xeon).", "Together these used 5.2 vCPU-hours."]}}